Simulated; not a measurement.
{"formula": "LaCo2Zn5", "space_group": "Immm", "property": "plasma frequency and Fermi velocity", "method": {"name": "r²SCAN", "program": "The DFT code and BoltzTraP2 26.3.1", "known_error": "In our tests on 28 metals, its plasma frequencies missed the measured ones by 13% in the median and were mostly too high, most of all in the magnets Fe and FeSn, at 1.7 and 2.6 times the measured."}, "notes": ["BoltzTraP2 interpolated the bands from 698 irreducible k-points. The sums over the Fermi surface are at 300 K, without spin–orbit coupling. The plasma frequency is Drude's, unscreened. All electrons are taken to have one mean free path λ, which isn't calculated. Correlations that make electrons heavier are left out.", "These are the figures of the magnetic order that is given, and can change much with that order.", "The remaining notes are on the crystal's structure and ground state.", "r²SCAN puts the magnetic metals Cr, Fe and Co too low in energy beside many of their compounds, so one that has been made can seem unstable, most of all where that element is among its competing phases.", "r²SCAN can give a metal moments that are too large, or that the real one lacks, and can choose the wrong order."], "values": {"plasma_frequency_eV": 3.73, "rms_fermi_velocity_1e5_m_per_s": 4.31, "resistivity_times_mean_free_path_1e-16_ohm_m2": 16.3, "lowest_plasma_frequency_eV": 2.94, "highest_plasma_frequency_eV": 4.68, "resistivity_times_mean_free_path_along_best_axis_1e-16_ohm_m2": 11.0, "resistivity_times_mean_free_path_along_worst_axis_1e-16_ohm_m2": 23.5}, "structure": {"cell": {"a": 3.872, "b": 7.279, "c": 9.419}, "sites": [["La", "2a", 0, 0, 0], ["Co", "4j", 0.5, 0, 0.246], ["Zn", "2d", 0.5, 0, 0.5], ["Zn", "8l", 0, 0.1821, 0.3413]], "relaxed_in": "r²SCAN", "starting_structure": "a calculated one from the Alexandria database"}, "ground_state": {"method": "r²SCAN", "program": "dft", "energy_above_hull_meV_per_atom": 158, "magnetic_order": "antiferromagnetic"}, "notes_on_the_results": {"notes": ["The plasma frequency is 4.68 eV along a, 3.36 along c and 2.94 along b, with a root mean square of 3.73. On their own k-mesh, these sums have 0.48 states per eV and atom at the Fermi level.", "The resistivity times λ is 11.0 × 10⁻¹⁶ Ω m² along a, 20.0 along c and 23.5 along b, with a harmonic mean of 16.3."]}, "run_times": {"this_property": ["r²SCAN single point with band energies, 5 runs (8 atoms, 800 k-points, spin-polarised): from 27 s (bands at 106 k-points) to 1.8 min (bands at 320 k-points) on 16 vCPUs, summing to 5.5 min.", "BoltzTraP2, band interpolation and Boltzmann transport, 3 runs (8 atoms, 8 bands): from 4 s (106 irreducible k-points) to 6 s (698 irreducible k-points) on 4 vCPUs (Intel Xeon), summing to 14 s.", "Together these used 89 vCPU-minutes."]}}